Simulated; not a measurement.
{"formula": "C8H5CoKO5", "space_group": "C2/c", "property": "relaxed structure and formation energy", "method": {"name": "r²SCAN+rVV10", "program": "dft", "known_error": "On molecular and organic crystals with hydrogen in our tests, none with a Hubbard U, it put 14 formation energies 0.1 eV per atom below their measured enthalpies, and made volumes 5% too small, on average. Its competing phases and elements may have used any of our builds. Put on one zero, their energies agreed within 0.13 meV per atom in nine of ten, but about one magnetic run in fifty ended in another state."}, "notes": ["The hull is built from a list of measured and predicted phases of these elements, in the same method. Most of those were relaxed by a learned potential and then loosely by DFT, which in a few left the potential's cell as it was.", "In our tests the cohesive energies of 22 transition metals missed by 0.4 eV per atom on average, and a compound carries its elements' errors in proportion.", "The formation energy leaves out zero-point energy, which matters with so much hydrogen.", "An organic compound can lie far above the hull and still keep, since its bonds change only over high barriers.", "The groups are judged by their atoms' distances, and leave out bonds to metals.", "A label such as Co1 counts that element's sites, in the structure's order.", "Our list of phases has no other structure of this formula, so none was compared.", "Without a U, the gap in r²SCAN+rVV10 of a compound with moments on an open d shell can be several times too narrow.", "r²SCAN+rVV10 can choose the wrong magnetic order, or give one to a crystal that really has none."], "values": {"formation_energy_eV_per_atom": -0.668, "energy_above_hull_meV_per_atom": 154, "cohesive_energy_eV_per_atom": 5.34, "band_gap_eV": 1.47, "gap_is_direct": false, "least_direct_gap_eV": 1.48, "density_g_per_cm3": 2.16, "volume_Å3_per_atom": 10.72, "magnetic_order": "ferrimagnetic", "kind_of_order_is_decided_in_this_method": true, "net_moment_μB_per_formula_unit": 0.0, "covalent_groups_of_non_metals_per_formula_unit": {"OH": 1, "C8H4O4": 1}, "dimensions_of_bonding": 2, "is_polar": false, "nearest_neighbours_Å": {"H–O": 0.96, "H–C": 1.08, "C–O": 1.26, "C–C": 1.39, "Co–O": 1.96, "K–O": 2.64}, "neighbours": {"K": "7 O at 2.64 to 3.12 Å", "Co1 and Co2": "6 O at 1.96 to 2.18 Å [CoO₆ octahedron, uneven bonds, angles 81 to 104°]", "H1": "1 O at 0.96 Å, with 1 O to the side at 2.21 Å (O–H···O 107°)", "H2, H3, H4 and H5": "1 C at 1.08 Å", "C1 and C2": "2 O at 1.26 to 1.27 Å (125 to 127° apart) and 1 C at 1.50 Å", "C3 and C4": "3 C at 1.39 to 1.50 Å", "C5, C6, C7 and C8": "1 H at 1.08 Å and 2 C at 1.39 Å (C–C–C 120°)", "O1": "1 C at 1.27 Å, 1 Co at 2.18 Å (C–O–Co 118°) and 2 K at 2.64 and 3.01 Å", "O2": "1 H at 0.96 Å, 2 Co at 1.96 and 1.98 Å (Co–O–Co 116°) and 1 K at 2.66 Å", "O3": "1 C at 1.27 Å, 1 Co at 2.18 Å (C–O–Co 125°) and 2 K at 2.78 and 2.96 Å", "O4 and O5": "1 C at 1.26 Å, 1 Co at 2.11 to 2.13 Å (C–O–Co 128 to 131°) and 1 K at 2.87 to 3.12 Å"}, "shortest_distances_of_other_pairs_Å": {"K–C": 3.31, "Co–Co": 3.34, "K–Co": 3.48}, "lowest_mixture_of_other_formulas": [{"formula": "C", "share_of_atoms": 0.375}, {"formula": "H2O", "space_group": "R-3", "share_of_atoms": 0.263, "formation_energy_eV_per_atom": -1.067, "structure_is_from": "the Materials Project"}, {"formula": "K4(CO3)2·3H2O", "space_group": "C2/c", "share_of_atoms": 0.263, "formation_energy_eV_per_atom": -1.595, "structure_is_from": "the Materials Project"}, {"formula": "Co3O4", "space_group": "Fd-3m", "share_of_atoms": 0.087, "formation_energy_eV_per_atom": -1.409, "structure_is_from": "the Materials Project"}, {"formula": "Co", "share_of_atoms": 0.013}], "energy_above_that_mixture_meV_per_atom": 154}, "structure": {"cell": {"a": 20.344, "b": 6.419, "c": 13.196, "beta": 95.32}, "sites": [["K", "8f", 0.0633, 0.5064, 0.387], ["Co", "4a", 0, 0, 0], ["Co", "4e", 0, 0.0763, 0.25], ["H", "8f", 0.0877, 0.015, 0.3817], ["H", "8f", 0.1813, 0.0761, 0.9124], ["H", "8f", 0.1879, 0.2911, 0.3548], ["H", "8f", 0.2034, 0.0604, 0.6795], ["H", "8f", 0.219, 0.2024, 0.0762], ["C", "8f", 0.0848, 0.2456, 0.6535], ["C", "8f", 0.0962, 0.3062, 0.1201], ["C", "8f", 0.1509, 0.3443, 0.6461], ["C", "8f", 0.1554, 0.4455, 0.1194], ["C", "8f", 0.2075, 0.2214, 0.6564], ["C", "8f", 0.2159, 0.3647, 0.0976], ["C", "8f", 0.228, 0.0105, 0.8948], ["C", "8f", 0.232, 0.1954, 0.3638], ["O", "8f", 0.0419, 0.2742, 0.579], ["O", "8f", 0.0481, 0.0947, 0.3869], ["O", "8f", 0.0634, 0.3196, 0.1969], ["O", "8f", 0.0771, 0.1363, 0.7305], ["O", "8f", 0.0843, 0.1871, 0.0448]], "relaxed_in": "r²SCAN+rVV10", "before_relaxation": {"source": "a measured one from the Crystallography Open Database", "space_group": "C2/c", "cell": {"a": 20.638, "b": 6.504, "c": 13.437, "beta": 94.15}, "sites": [["K", "8f", 0.0619, 0.4992, 0.3851], ["Co", "4a", 0, 0, 0], ["Co", "4e", 0, 0.0667, 0.25], ["H", "8f", 0.0732, 0.03, 0.383], ["H", "8f", 0.1904, 0.0752, 0.9035], ["H", "8f", 0.1981, 0.2632, 0.3566], ["H", "8f", 0.2022, 0.0963, 0.6717], ["H", "8f", 0.2176, 0.2202, 0.0834], ["C", "8f", 0.0838, 0.2548, 0.6498], ["C", "8f", 0.0952, 0.3018, 0.1193], ["C", "8f", 0.1494, 0.3528, 0.6429], ["C", "8f", 0.1543, 0.439, 0.1191], ["C", "8f", 0.205, 0.2337, 0.6533], ["C", "8f", 0.2143, 0.3578, 0.1011], ["C", "8f", 0.2306, 0.02, 0.8907], ["C", "8f", 0.2353, 0.1821, 0.3636], ["O", "8f", 0.0436, 0.2768, 0.5756], ["O", "8f", 0.0469, 0.0856, 0.384], ["O", "8f", 0.0632, 0.3121, 0.1956], ["O", "8f", 0.0747, 0.1541, 0.7268], ["O", "8f", 0.0833, 0.1902, 0.0443]]}}, "measured": ["Measured at an unlisted temperature: a = 20.638 Å, b = 6.504 Å, c = 13.437 Å and β = 94.15° (Cheng et al., Chemistry of Materials, 2008; COD 4001244). The relaxed volume is 4.6% smaller. In the measured cell, the relaxed fractional coordinates put every atom but H within 0.14 Å of its measured place, and every H within 0.32 Å. A measured place of H is often rough, above all where it was found with X-rays, which hardly see H and put it too near the atom that it is bonded to."], "notes_on_the_results": {"notes": ["DFT reaches this structure both by itself and after a learned potential has taken the relaxation's first steps. No distortion of lower symmetry was looked for, except any that an order of spins or orbitals brings, so the crystal may be unstable against one.", "Through its 6 O, each Co shares corners with 2 Co (Co–O–Co 116°). That count leaves out K and C.", "The strongest bonds, judged by their lengths, form layers, and the shortest contact between those is H–H at 2.00 Å. Between atoms other than H it is C–C at 3.37 Å.", "The formation energy is relative to bcc K, ferromagnetic fcc Co (lower in r²SCAN+rVV10 than its usual form), H₂ molecules, graphite and O₂ molecules.", "Its opposed Co moments are equal, as in an antiferromagnet, and it counts as ferrimagnetic only because no symmetry relates their sites.", "The band gap is indirect, from the zone-boundary point k = (0.5, 0.5, 0) to a point near k = (1, 0.19, 0). Both edges of the gap belong to the spin of the positive moments. The least direct gap within one spin lies at a point near k = (1, 0.2, 0). Here k is in the reciprocal axes of the conventional cell."]}, "run_times": {"relaxation_and_ground_state": ["The learned potential PET-OMat, first guess at the structure, which DFT may not use (80 atoms): 23 s on 4 vCPUs (Intel Xeon).", "r²SCAN+rVV10 single point, 30 runs: from 7 s (80 atoms, 9 k-points, light settings) to 3.0 min (160 atoms, 12 k-points, spin-polarised, light settings) on 16 vCPUs (AMD EPYC), summing to 22 min.", "r²SCAN+rVV10 relaxation, 14 runs (spin-polarised): from 29 s (80 atoms, 12 k-points, 2 steps) to 3.5 min (80 atoms, 10 k-points, 15 steps) on 16 vCPUs (AMD EPYC), summing to 25 min.", "r²SCAN+rVV10 single point with band energies, 2 runs (80 atoms, 48 k-points, spin-polarised): 80 s (bands at 29 k-points) and 2.0 min (bands at 56 k-points) on 16 vCPUs (AMD EPYC).", "Together these used 13 vCPU-hours."]}}